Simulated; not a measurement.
{"formula": "VSe", "space_group": "P6_3/mmc", "property": "surface energy and band edges", "of": {"face": "(1 0 -1 2)", "termination": "Se, with 2 V at 0.36 Å beneath it as cut"}, "method": {"name": "r²SCAN on a slab, with HSE06 for the band edges that are marked so", "program": "dft", "known_error": "Magnets with a gap are untested, and on ten faces of other crystals ionisation energies were on average 0.8 eV too low in r²SCAN and 0.4 eV off in HSE06, and up to 1.7 and 1.1 too low."}, "notes": ["The slab was started in the crystal's magnetic order, and no other was tried at the face.", "The band edges are the crystal's own, and leave out the face's states in the gap.", "The moments are sizes, for each element's outermost atoms, however deep those lie. Each is within a sphere whose radius is about 0.4 of its atom's shortest bond, so a change in that bond at the face changes the value by that alone.", "The cut breaks 18.1 V–Se (2.63 to 2.65 Å) and 6.0 V–V (3.02 Å) bonds per nm², for the two new faces together.", "The slab's atoms weren't shaken in DFT, so any distortion that orders the orbitals at the face may have been missed. In our tests with a U on six faces whose ions have a choice of orbitals, shaking lowered two surface energies, by 12 and 23%.", "The slab is bare and stoichiometric. A learned potential (PET-OMat) chose its cut and starting positions, from which r²SCAN relaxed it, with its middle held. A reconstruction may have been missed.", "The remaining notes are on the crystal's structure and ground state.", "A non-collinear magnetic order, of which none was calculated, may be lower.", "r²SCAN can choose the wrong magnetic order, or give one to a crystal that really has none."], "caution": "The crystal's structure or ground state is in some doubt; see the notes after the results.", "values": {"surface_energy_J_per_m2": 1.0, "ionisation_energy_eV": 4.43, "electron_affinity_eV": 3.11, "ionisation_energy_hse06_eV": 5.09, "electron_affinity_hse06_eV": 2.4, "gap_at_face_eV": 0.73, "filled_surface_states_above_valence_top_eV": 0.14, "empty_surface_states_below_conduction_bottom_eV": 0.45, "tensile_surface_stress_averaged_over_directions_N_per_m": 1.3, "outer_atoms_move_out_from_slab_middle_A": {"Se": 0.03}, "moment_within_spheres_of_topmost_atoms_μB": {"V": 2.37}, "their_moment_within_spheres_in_the_crystal_μB": {"V": 2.38}}, "structure": {"cell": {"a": 3.75, "c": 6.049}, "sites": [["V", "2a", 0, 0, 0], ["Se", "2c", "1/3", "2/3", 0.25]], "relaxed_in": "r²SCAN", "starting_structure": "a measured one from the Crystallography Open Database", "slab": {"atoms": 80, "thickness_A": 22.2, "surface_cell": {"a": 7.44, "b": 8.92, "gamma": 90.0}}}, "ground_state": {"method": "r²SCAN", "program": "dft", "energy_above_hull_meV_per_atom": 0, "magnetic_order": "antiferromagnetic"}, "notes_on_the_results": {"notes": ["The remaining notes are on the crystal's structure and ground state.", "Its volume ends 11% larger than in the measured structure from which it began, which is beyond the usual error.", "In its magnetic order, a distortion strains the crystal by up to 0.9% and shifts atoms by up to 0.08 Å, which is averaged out in the structure that is given.", "Without a U, the gap in r²SCAN of a compound with moments on an open d shell can be several times too narrow."]}, "run_times": {"this_property": ["The learned potential PET-OMat, first guess at the structure, which DFT may not use (16 atoms): 8 s on 4 vCPUs (Intel Xeon).", "The learned potential PET-OMat, screening and relaxations of candidate slabs, 5 runs: from 30 s (at most 96 atoms, 1 face) to 4.6 min (at most 96 atoms, 9 faces) on 16 vCPUs (AMD EPYC), summing to 11 min.", "r²SCAN relaxation in a fixed cell (32 atoms, 9 k-points, spin-polarised, cell with vacuum, 5 steps): 4 s on one H100 GPU.", "r²SCAN relaxation in a fixed cell, 4 runs (spin-polarised, cell with vacuum): from 26 s (48 atoms, 9 k-points, 3 steps) to 93 s (80 atoms, 9 k-points, 4 steps) on 16 vCPUs (AMD EPYC), summing to 4.0 min.", "r²SCAN relaxation in a fixed cell (32 atoms, 9 k-points, spin-polarised, cell with vacuum, 5 steps): 52 s on 4 vCPUs (Intel Xeon 6975P-C).", "r²SCAN single point, 3 runs (spin-polarised): from 3 s (16 atoms, 5×5×5 k-mesh) to 4 s (48 atoms, 16 k-points, cell with vacuum) on one H100 GPU, summing to 11 s.", "r²SCAN single point, 5 runs (spin-polarised, cell with vacuum): from 16 s (32 atoms, 9 k-points) to 1.7 min (80 atoms, 16 k-points) on 16 vCPUs (AMD EPYC), summing to 4.0 min.", "r²SCAN single point, 4 runs (spin-polarised): from 25 s (16 atoms, 48 k-points) to 99 s (32 atoms, 12 k-points, cell with vacuum) on 4 vCPUs, summing to 3.3 min.", "r²SCAN single point with band energies, 3 runs (spin-polarised, cell with vacuum): from 65 s (48 atoms, 12 k-points, bands at 16 k-points) to 4.1 min (80 atoms, 16 k-points, bands at 20 k-points) on 16 vCPUs (AMD EPYC), summing to 7.8 min.", "r²SCAN single point with band energies (16 atoms, 36 k-points, bands at 1 k-point, spin-polarised): 9 s on 4 vCPUs (AMD EPYC).", "HSE06 single point with band energies (16 atoms, 36 k-points, bands at 3 k-points, spin-polarised): 88 s on 16 vCPUs (AMD EPYC).", "HSE06 single point, 2 runs (32 atoms, spin-polarised, cell with vacuum): 28 min (4 k-points) and 37 min (9 k-points) on 16 vCPUs (AMD EPYC).", "HSE06 single point (48 atoms, 6 k-points, spin-polarised, cell with vacuum): 65 min on 32 vCPUs (AMD EPYC).", "Together these used 60 vCPU-hours and 15 s of an H100.", "These runs were for 3 cuts of its faces together."]}}